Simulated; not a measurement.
{"formula": "Ba2SiS4", "space_group": "P2_1/m", "property": "Seebeck coefficient against doping and temperature", "of": {"carriers": "electrons"}, "method": {"name": "Boltzmann equation at a constant relaxation time, on HSE06's bands with spin–orbit coupling, as our own script fitted them to its levels and r²SCAN's", "program": "The DFT code and BoltzTraP2 26.3.1", "known_error": "In our only tests with gaps over 1 eV in r²SCAN, on three oxides and TiCoSb, whose gaps reach 2.2 eV, it fell short of all 14 measured coefficients, typically by a third."}, "notes": ["BoltzTraP2 interpolated the bands from 377 k-points that symmetry leaves distinct, and misses further points near the edges by about 1 meV.", "Each mass is that of one parabolic band with as many electrons and the same conductivity or Seebeck coefficient.", "The values without an axis are for grains of all orientations side by side. In so low a symmetry the axes are the conductivity's principal ones, which are found anew at each doping and temperature.", "While one sign of carrier conducts, the coefficient depends on how the relaxation time changes with energy, and not on its length. The second set of values has scattering in proportion to the density of states, which in doped crystals missed measurements by more, nearly always falling short, and sometimes had the wrong sign.", "The highest power factor is sought among the dopings of 10¹⁷ to 10²¹ per cm³ that give the coefficient the carriers' own sign, and leave the Fermi level within 0.5 eV of the gap.", "Doping only moves the Fermi level in the static crystal's bands, which is crude at 10²¹ per cm³. Phonon drag and polarons are left out, and whether the crystal can be so doped or so heated isn't calculated.", "The remaining notes are on the crystal's structure and ground state.", "The gap in r²SCAN+rVV10 is typically 20 to 30% too narrow, by our tests."], "values": {"net_doping_per_cm3": [1e+18, 1e+19, 1e+20, 1e+21], "seebeck_coefficient_microvolt_per_K": {"300 K": [-551, -354, -173, -55], "600 K": [-652, -454, -262, -98], "900 K": [-706, -508, -312, -131]}, "seebeck_coefficient_with_scattering_by_density_of_states_microvolt_per_K": {"300 K": [-484, -289, -118, -45], "600 K": [-592, -395, -208, -66], "900 K": [-650, -452, -259, -86]}, "seebeck_coefficient_by_axis_microvolt_per_K": {"best conducting": {"300 K": [-564, -368, -188, -57], "600 K": [-666, -468, -274, -97], "900 K": [-711, -513, -316, -127]}, "second": {"300 K": [-539, -342, -155, -63], "600 K": [-624, -426, -232, -112], "900 K": [-681, -483, -288, -146]}, "third": {"300 K": [-543, -347, -170, -39], "600 K": [-660, -462, -272, -84], "900 K": [-720, -522, -327, -125]}}, "conductivity_over_relaxation_time_1e18_per_ohm_m_s": {"300 K": [0.028, 0.27, 2.6, 21], "600 K": [0.024, 0.24, 2.3, 21], "900 K": [0.022, 0.22, 2.2, 20]}, "conductivity_over_relaxation_time_by_axis_1e18_per_ohm_m_s": {"best conducting": {"300 K": [0.036, 0.36, 3.5, 36], "600 K": [0.035, 0.35, 3.5, 34], "900 K": [0.034, 0.34, 3.3, 31]}, "second": {"300 K": [0.028, 0.28, 2.6, 15], "600 K": [0.021, 0.21, 1.9, 16], "900 K": [0.017, 0.16, 1.6, 15]}, "third": {"300 K": [0.019, 0.18, 1.7, 13], "600 K": [0.016, 0.16, 1.6, 13], "900 K": [0.016, 0.16, 1.5, 12]}}, "fermi_level_above_the_conduction_band_bottom_eV": {"300 K": [-0.1, -0.04, 0.03, 0.19], "600 K": [-0.26, -0.14, -0.01, 0.18], "900 K": [-0.45, -0.27, -0.08, 0.16]}, "conductivity_mass_in_electron_masses": {"300 K": [1.0, 1.0, 1.1, 1.3], "600 K": [1.2, 1.2, 1.2, 1.3], "900 K": [1.3, 1.3, 1.3, 1.4]}, "seebeck_mass_in_electron_masses": {"300 K": [1.6, 1.6, 1.6, 1.8], "600 K": [1.7, 1.7, 1.7, 1.8], "900 K": [1.7, 1.7, 1.7, 1.7]}, "highest_power_factor_over_relaxation_time_1e10_W_per_m_K2_s": {"300 K": 8.2, "600 K": 22, "900 K": 35}, "doping_at_that_power_factor_per_cm3": {"300 K": 2e+20, "600 K": 5e+20, "900 K": 7e+20}, "seebeck_coefficient_at_that_power_factor_microvolt_per_K": {"300 K": -119, "600 K": -143, "900 K": -159}, "gap_of_these_bands_eV": 4.12}, "structure": {"cell": {"a": 6.594, "b": 6.724, "c": 8.898, "beta": 109.3}, "sites": [["Ba", "2e", 0.2066, 0.25, 0.0381], ["Ba", "2e", 0.3025, 0.25, 0.5825], ["Si", "2e", 0.8028, 0.25, 0.2172], ["S", "2e", 0.59, 0.25, 0.3522], ["S", "2e", 0.6514, 0.25, 0.9636], ["S", "4f", -0.007, 0.4993, 0.722]], "relaxed_in": "r²SCAN+rVV10", "starting_structure": "a calculated one from the Alexandria database"}, "ground_state": {"method": "r²SCAN+rVV10", "program": "dft", "energy_above_hull_meV_per_atom": 0, "magnetic_order": "none"}, "notes_on_the_results": {"notes": ["The bands are r²SCAN's, corrected by a fit to HSE06's own levels at 40 k-points. Near the edges the fit misses a point that is left out of it by about 3 meV, on average.", "The bands have a gap of 4.12 eV, against a gap of 3.55 eV in r²SCAN with spin–orbit coupling.", "Within 0.3 eV of their bottom, the conduction bands have minima at a point near k = (0.28, 0, 0.1) (2 valleys). Here k is in the reciprocal axes of the conventional cell. Valleys with a barrier of under 15 meV between them count as one."]}, "run_times": {"this_property": ["r²SCAN single point, 2 runs (14 atoms): 9 s (24 k-points) and 10 s (96 k-points) on 4 vCPUs (AMD EPYC).", "r²SCAN single point with band energies (14 atoms, 24 k-points, bands at 85 k-points): 13 s on 16 vCPUs (AMD EPYC).", "r²SCAN single point with band energies, 2 runs (14 atoms, 24 k-points): 16 s (bands at 30 k-points) and 17 s (bands at 33 k-points) on 4 vCPUs (AMD EPYC).", "r²SCAN+SOC single point with band energies, 7 runs (14 atoms, 24 k-points): from 14 s (bands at 6 k-points) to 2.1 min (bands at 69 k-points) on 16 vCPUs (Intel Xeon), summing to 7.5 min.", "Gaussian-process model of a hybrid's correction to the bands, 3 runs: 4 to 5 s each on 4 vCPUs (AMD EPYC), summing to 13 s.", "HSE06+SOC single point with band energies, 2 runs (14 atoms, 12 k-points, light settings): 2.7 min (bands at 15 k-points) and 3.2 min (bands at 19 k-points) on 16 vCPUs (Intel Xeon).", "BoltzTraP2, band interpolation and Boltzmann transport (14 atoms, 17 bands, 377 irreducible k-points): 6 s on 4 vCPUs (AMD EPYC).", "BoltzTraP2, band interpolation and search for valleys (14 atoms, 17 bands, 377 irreducible k-points): 3 s on 4 vCPUs (AMD EPYC).", "Together these used 3.7 vCPU-hours."]}}